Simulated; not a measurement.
{"formula": "K2FeO4", "space_group": "Pnma", "property": "refractive index and optical absorption", "method": {"name": "r²SCAN+U by independent particles, moved to HSE06's gap, without excitons, local fields, phonons or spin–orbit coupling", "program": "dft", "known_error": "We have no test on magnets, and in our tests on 54 other crystals with direct gaps over 1.2 eV, it missed the refractive index measured below the gap by 3% on average."}, "notes": ["In a magnet one shift for all transitions is crude, and those within an ion's own shell, which colour many such crystals, are missing.", "The onsets share the error of HSE06's gap. In our tests on 44 magnetic insulators of 3d metals, HSE06 missed the measured gap, mostly an edge of absorption, by 0.7 eV on average, and was usually too wide.", "Coordinates of k are in the reciprocal axes of the conventional cell.", "The remaining notes are on the crystal's structure and ground state.", "In our tests on oxides, the gap in r²SCAN with a U missed measured ones by 0.5 eV on average, and was about as often too wide as too narrow.", "r²SCAN+U can choose the wrong magnetic order, or give one to a crystal that really has none."], "caution": "The crystal's structure or ground state is in some doubt; see the notes after the results.", "values": {"refractive_index_at_long_wavelengths": 1.9, "electronic_permittivity": 3.61, "refractive_index_at_589_nm": 1.98, "refractive_index_at_589_nm_by_polarisation": {"along a": 2.0, "along b": 1.98, "along c": 1.97}, "birefringence_at_long_wavelengths": 0.029, "birefringence_at_589_nm": 0.031, "abbe_number": 14, "onset_of_direct_absorption_at_1_per_μm_eV": 3.53, "onset_above_band_gap_eV": 0.02, "onset_of_direct_absorption_at_10_per_μm_eV": 3.67, "direct_absorption_at_589_nm_per_μm": 0, "efficiency_of_an_ideal_solar_cell_0.5_μm_thick_by_direct_absorption_percent": 1.2}, "structure": {"cell": {"a": 7.648, "b": 5.789, "c": 10.263}, "sites": [["K", "4c", 0.0168, 0.25, 0.1952], ["K", "4c", 0.3387, 0.25, 0.9107], ["Fe", "4c", 0.2691, 0.25, 0.5774], ["O", "4c", 0.2031, 0.25, 0.4248], ["O", "4c", 0.4824, 0.25, 0.5866], ["O", "8d", 0.1896, 0.019, 0.6486]], "relaxed_in": "r²SCAN+U (U = 2.5 eV on Fe)", "starting_structure": "a calculated one from the Materials Project"}, "ground_state": {"method": "r²SCAN+U", "program": "dft", "energy_above_hull_meV_per_atom": 73, "magnetic_order": "antiferromagnetic", "kind_of_order_is_decided_in_this_method": false}, "notes_on_the_results": {"notes": ["Every transition is moved up by 1.39 eV, which makes the least direct gap 3.53 eV, as in HSE06. That is also its band gap, to within 0.02 eV.", "The transition across r²SCAN+U's least direct gap, at the zone-boundary point k = (0.5, 0, 0), is weak: its Kane energy 2|p|²/m is 0.09 eV, as a mean over polarisations (0.00 along a, 0.27 along b and 0.00 along c). The first transition at that point whose mean Kane energy is 1 eV or more lies 2.60 eV higher.", "The polarisations' onsets lie close together: their spread, from where one reaches 1 per μm to where all do, is 0.01 eV.", "Up to 11 eV, the mean ε₂, smoothed, has 7 peaks, of which the lowest in energy and the most prominent are 2.2 at 3.8 eV, 5.2 at 4.6 eV, 6.3 at 6.9 eV and 3.8 at 8.0 eV.", "The remaining notes are on the crystal's structure and ground state.", "The magnetic order is undecided, since the lowest states are too close to rank with confidence.", "The gap depends on the order: in r²SCAN+U and on the same k-points, another state, with a net moment of 1.0 μB per formula unit, has a gap that is 0.14 eV narrower."]}, "run_times": {"this_property": ["HSE06 single point with band energies (28 atoms, 18 k-points, bands at 9 k-points, spin-polarised): 2.2 min on 16 vCPUs (AMD EPYC).", "r²SCAN+U single point with independent-particle optics, 2 runs (28 atoms, 90 k-points, spin-polarised): 2.5 min (1 k-point for the optics, 62 empty bands) and 27 min (113 empty bands) on 16 vCPUs (AMD EPYC).", "Together these used 8.5 vCPU-hours."]}}